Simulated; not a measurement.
{"formula": "C8H16N4S2", "space_group": "P-1", "property": "effective masses", "method": {"name": "r²SCAN+rVV10 without spin–orbit coupling or phonons, as the bare bands' conductivity masses, averaged over each edge's carriers at 300 K", "program": "The DFT code and BoltzTraP2 26.3.1"}, "notes": ["A carrier's mass is the harmonic mean over directions.", "The distance to the next band is the least at one k-point, among the states within 0.1 eV of the edge.", "Values are capped at 50 mₑ. A heavier mass is only rough, and the interpolation's noise can make it far too light.", "Coordinates of k are in the reciprocal axes of the conventional cell."], "caution": "The crystal's structure or ground state is in some doubt; see the notes after the results.", "values": {"electron_mass_mₑ": 6.4, "electron_masses_by_direction_mₑ": {"at 3° from a": 2.5, "at 7° from c": 14, "at 3° from the normal to the ac plane": "over 50"}, "electron_density_of_states_mass_mₑ": 6.8, "effective_density_of_conduction_states_at_300_K_per_cm3": 4.4e+20, "conduction_bottom_at": "zone-boundary point k = (0, 0.5, 0)", "distance_to_the_next_conduction_band_eV": 0.15, "hole_mass_mₑ": 3.8, "hole_masses_by_direction_mₑ": {"at 18° from [1−1−1]": 1.4, "at 23° from the normal to the bc plane": 18, "at 9° from [11−1]": 30}, "hole_density_of_states_mass_mₑ": 7.6, "effective_density_of_valence_states_at_300_K_per_cm3": 5.3e+20, "valence_top_at": "zone-boundary point k = (0, 0.5, 0)", "distance_to_the_next_valence_band_eV": 0.0}, "structure": {"cell": {"a": 5.993, "b": 8.275, "c": 11.964, "alpha": 76.47, "beta": 87.56, "gamma": 70.6}, "sites": [["C", "2i", 0.0319, 0.4317, 0.4633], ["C", "2i", 0.256, 0.1025, 0.7644], ["C", "2i", 0.2948, 0.1851, 0.2029], ["C", "2i", 0.3206, 0.9498, 0.7018], ["C", "2i", 0.3793, 0.0506, 0.1267], ["C", "2i", 0.3533, 0.9588, 0.3753], ["C", "2i", 0.3953, 0.8265, 0.2976], ["C", "2i", 0.4598, 0.5761, 0.0305], ["H", "2i", 0.1058, 0.2168, 0.2184], ["H", "2i", 0.1544, 0.2283, 0.7078], ["H", "2i", 0.1508, 0.0778, 0.8393], ["H", "2i", 0.168, 1.0075, 0.397], ["H", "2i", 0.2307, 0.032, 0.0877], ["H", "2i", 0.2043, 0.4869, 0.9175], ["H", "2i", 0.2278, 0.9915, 0.6178], ["H", "2i", 0.2294, 0.8223, 0.2662], ["H", "2i", 0.3164, 0.2889, 0.3832], ["H", "2i", 0.2748, 0.8376, 0.7522], ["H", "2i", 0.3258, 0.3086, 0.1635], ["H", "2i", 0.3563, 0.4507, 0.4514], ["H", "2i", 0.4069, 0.298, 0.8726], ["H", "2i", 0.4878, 0.093, 0.0582], ["H", "2i", 0.4596, 0.8984, 0.4554], ["H", "2i", 0.5017, 0.307, 0.6564], ["N", "2i", 0.2489, 0.3908, 0.427], ["N", "2i", 0.3719, 0.4035, 0.9132], ["N", "2i", 0.4226, 0.1112, 0.3158], ["N", "2i", 0.4735, 0.1214, 0.8037], ["S", "2i", 0.1659, 0.6564, 0.5669], ["S", "2i", 0.1757, 0.7051, 0.0223]], "relaxed_in": "r²SCAN+rVV10", "starting_structure": "a measured one from the Crystallography Open Database"}, "ground_state": {"method": "r²SCAN+rVV10", "program": "dft", "energy_above_hull_meV_per_atom": 175, "magnetic_order": "none"}, "notes_on_the_results": {"notes": ["Electrons, whose edge lies at the zone-boundary point k = (0, 0.5, 0): 2.53 mₑ at 3° from a, 14.5 at 7° from c and 210 at 3° from the normal to the ac plane, with a harmonic mean of 6.39. Their density-of-states mass, with all bands and valleys, is 6.76 mₑ. At the edge's own wavevector, the next band lies 0.35 eV higher. Among the states within 0.1 eV of the edge, that vertical distance falls to about 0.15 eV.", "The remaining notes are on the crystal's structure and ground state.", "In our tests on crystals of molecules, so narrow a gap in r²SCAN+rVV10 was typically 25 to 40% narrower than HSE06's, which may itself be too narrow."], "on_the_method": {"known_error": "We have no test on crystals of molecules or on bands as narrow as its electrons' and holes', whose masses depend strongly on the functional, and whose real carriers often hop as small polarons."}}, "run_times": {"this_property": ["r²SCAN+rVV10 single point with band energies, 6 runs (60 atoms, 24 k-points): from 7 s (bands at 1 k-point) to 1.7 min (bands at 320 k-points) on 16 vCPUs (Intel Xeon), summing to 5.1 min.", "BoltzTraP2, band interpolation and Boltzmann transport (60 atoms, 6 bands, 588 irreducible k-points): 5 s on 4 vCPUs (Intel Xeon).", "Together these used 82 vCPU-minutes."]}}